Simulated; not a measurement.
{"formula": "Y2IrSn", "space_group": "P2_1/m", "property": "Mössbauer parameters", "of": {"nucleus": "119Sn"}, "method": {"name": "r²SCAN", "program": "dft", "known_error": "In our tests its isomer shifts missed 27 measured ones by 0.12 mm/s on average, and its splittings were typically a quarter off, and too large for tin(II)."}, "notes": ["The parameters are for atoms at rest. Velocities are for the γ ray of 23.87 keV. The splitting has the sign of eQVzz, for the excited level's tabulated quadrupole moment Q of −132 mb (Stone, IAEA, INDC(NDS)-0833, 2021).", "The isomer shift is against CaSnO₃ or SnO₂, from the density at the nucleus by a straight line that is fitted to the measured shifts of 27 sites. How well it ranks similar crystals hasn't been tested.", "Spin–orbit coupling is left out, which can move the gradients at and beside Ir and Sn. In our tests it moved some heavy elements' by next to nothing, and Bi's in Bi₂Se₃ by over half."], "values": {"sites": {"Sn": {"isomer_shift_mm_per_s": 1.86, "quadrupole_splitting_mm_per_s": -1.17, "Vzz_1e21_V_per_m2": 14.0, "asymmetry": 0.24, "Vzz_axis": "along b"}}}, "structure": {"cell": {"a": 6.219, "b": 3.942, "c": 8.659, "beta": 109.74}, "sites": [["Y", "2e", 0.1715, 0.25, 0.3921], ["Y", "2e", 0.7492, 0.25, 0.9555], ["Ir", "2e", 0.1168, 0.25, 0.796], ["Sn", "2e", 0.6261, 0.25, 0.295]], "relaxed_in": "r²SCAN", "starting_structure": "a calculated one from the Alexandria database"}, "ground_state": {"method": "r²SCAN", "program": "dft", "energy_above_hull_meV_per_atom": 7, "magnetic_order": "none"}, "notes_on_the_results": {"notes": ["By Löwdin's projections, Sn's valence shell holds 1.42 s and 3.18 p electrons, of which the p orbital along the axis of Vzz holds 0.94 electrons, and the two across it 1.12 each on average. These counts move charge from anions to cations, so they compare only between sites with like neighbours, and to about 0.03 electron. In our tests an imbalance of under 0.2 electron followed the gradient poorly. In a few test crystals an s electron was worth about +3.6 mm/s of shift, and a p electron −0.4."]}, "run_times": {"this_property": ["r²SCAN single point with electric field gradients, 2 runs (8 atoms): 20 s (968 k-points) and 33 s (1,960 k-points) on 16 vCPUs (AMD EPYC).", "r²SCAN single point (8 atoms, 432 k-points): 12 s on 16 vCPUs (AMD EPYC).", "Together these used 17 vCPU-minutes."]}}